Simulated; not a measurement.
{"formula": "Na2Ta4O11", "space_group": "R-3c", "property": "a calculation that gave no result", "of": "the paramagnet's gap, local moments and mass enhancement, from its d electrons' repulsion", "method": {"name": "DFT+DMFT, starting from the crystal as relaxed in r²SCAN", "program": "Quantum ESPRESSO 7.5", "settings": {"double_counting": "following", "kelvin": 600, "anion_u": true}, "in_general": "Dynamical mean-field theory solves open d shells' density–density repulsion by quantum Monte Carlo, without magnetic order, spin–orbit coupling or correlations between atoms. It starts from DFT, with a fixed U lowering anions' p levels. U is from linear response (±0.5 eV), and J 70% of the atom's. Gaps are mostly within 1 eV of measurement (Fe₂O₃'s is nearly doubled), γ within about threefold. Some Mott insulators stay metallic. Its bands are r²SCAN's, or PBEsol's if that loop fails, lets a d count run away or loses a high spin. In our tests its gaps on r²SCAN's and PBEsol's bands differed by up to about 0.8 eV, either way. On r²SCAN's its γ was lower in 9 of 10 metals, typically by 15%, and so further below measurement in 8. On r²SCAN's bands over a third of the high-spin oxides of Mn, Fe and Co didn't settle, and so got no values. On PBEsol's, the fluoride MnF₂'s gap is 2 to 4 eV too narrow. Quantum ESPRESSO gives the bands and U. TRIQS gives the orbitals and lattice sums, and w2dynamics the Monte Carlo, which TRIQS repeats. Our own scripts run the loop, fit the self-energy, and derive gaps, masses and γ."}, "notes": ["Its times may leave out other runs that it had begun."], "structure": {"cell": {"a": 6.212, "c": 36.685}, "sites": [["Na", "12c", 0, 0, 0.1655], ["Ta", "6b", 0, 0, 0], ["Ta", "18e", 0.3633, 0, 0.25], ["O", "12c", 0, 0, 0.0939], ["O", "18e", 0.752, 0, 0.25], ["O", "36f", 0.0319, 0.2775, 0.5307]], "relaxed_in": "r²SCAN", "starting_structure": "a measured one from the Crystallography Open Database"}, "notes_on_the_results": {"notes": ["In PBEsol without spin, the d shells of Ta1 and Ta2 have under 0.25 states in the nearest 1.5 eV of the filled bands or of the empty ones. That is this method's cut-off, so it finds no open shell to correlate."]}, "run_times": {"this_calculation": ["Quantum ESPRESSO, PBEsol ground state with its orbital projections (34 atoms): 37 s on 16 vCPUs (AMD EPYC)."]}}